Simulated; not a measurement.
{"material": "monolayer phosphorene on Co(0001)", "family": "contacts to monolayer semiconductors", "design": {"channel": "phosphorene", "contact": "Co", "face": null}, "system": "monolayer phosphorene on Co(0001)", "channel": "phosphorene", "contact": "Co", "contact_structure": "hcp", "contact_face": "(0001)", "method": "One unstrained sheet on a slab of the contact, relaxed in r²SCAN+rVV10 by our DFT code, with 0.1 eV of Gaussian smearing, from a structure that the learned potential PET-MAD had chosen and relaxed. The free sheet's HSE06 band edges, with spin–orbit shifts from r²SCAN in VASP, are placed by the electrostatic potential at the sheet's innermost atoms. The values are the cells' weighted mean.", "check_against_measurements": {"summary": "Against published spectra of 18 monolayers on clean conductors (such as those of Bruix et al.), hole barriers were 0.20 eV off (root mean square, and 0.64 at worst), and the change from one channel to another 0.13 eV off, while three monolayer transistors' electron barriers (Xing et al. and Liu et al.) were 0.16 to 0.63 eV under the calculated ones. The change from one contact to another is much less sure: in those spectra it was 0.23 eV off, no better than predicting no change (0.20), and in devices, mostly of thicker flakes that were calculated as one sheet, it was 0.34 eV off against 0.42, a gain that rests on one laboratory's series, with only 5 of 14 large calculated changes measured at half their size or more. One more measured contact gave no result, as its relaxation didn't settle. A later comparison, with one spectrum each of MoSSe, WSSe, PtTe₂, phosphorene, arsenene and PbI₂ (such as that of Sakano et al.), was worse: their hole barriers were 0.38 eV off (0.73 for phosphorene), and a change of channel 0.41 eV, against 0.73 for predicting none. Beyond those, only the dichalcogenides of Mo and W, PtSe₂, InSe and GaSe were compared. The other properties, the metallic compounds and most of the other contacts weren't.", "properties": {"electron barrier": {"bar": "missed, with an error of 0.23 eV in a change of contact in spectra, against 0.20 for predicting no change, though it met the bar in devices and, over all the spectra, for a change of channel", "least_change_taken_as_resolved": "0.45 eV"}, "hole barrier": {"bar": "missed, with an error of 0.23 eV in a change of contact in spectra, against 0.20 for predicting no change, though it met the bar in devices and, over all the spectra, for a change of channel", "least_change_taken_as_resolved": "0.45 eV"}}, "failed": {"a barrier's change between two contacts, against spectra": "an error in a change of 0.23 eV, against a bar of 0.40 and 0.20 for predicting no change, though it beat that against devices"}}, "limits": "This is an ideal, clean and static contact to an undoped sheet, unlike a metal that is evaporated straight onto one. The free sheet's edges are moved rigidly, which leaves out the contact's screening of the gap and the mixing of their states. Barriers read from transistors can be far lower. Only pure Fe, Co and Ni have spin, and no charge density wave is looked for, though a contact's free top layer can relax into one. The sheet can shift one thin slab's work function by up to about 0.3 eV.", "caution": "Some of these results are doubtful; see the notes after them.", "definitions": "The electron barrier is the sheet's conduction edge less the Fermi level, and the hole barrier the Fermi level less its valence edge. The spacing is between the two facing planes of atoms. The work of separation parts the two without letting either relax.", "free_sheet": {"structure": "black phosphorus", "lattice_A": [3.287, 4.587], "ionisation_energy_eV": 5.432, "electron_affinity_eV": 3.915}, "values": {"electron_barrier_eV": 0.622, "hole_barrier_eV": 0.895, "work_function_of_slab_underside_eV": 5.057, "vacuum_level_change_on_adding_sheet_eV": -0.464, "rigid_work_of_separation_J_per_m2": 3.44, "spacing_between_outer_planes_A": 1.817}, "cells": [{"contact_thickness": "5 planes", "contact_strains": [0.0235, -0.0111], "area_A2": 90.45, "weight": 0.5, "values": {"electron_barrier_eV": 0.63, "hole_barrier_eV": 0.887, "work_function_of_slab_underside_eV": 5.058, "vacuum_level_change_on_adding_sheet_eV": -0.459, "rigid_work_of_separation_J_per_m2": 3.466, "spacing_between_outer_planes_A": 1.804}, "largest_force_eV_per_A": 0.038, "structure_from_learned_potential": {"cell_A": [[6.573, 0.0, 0.0], [0.0, 13.76, 0.0], [0.0, 0.0, 25.751]], "symbols": ["P", "P", "P", "P", "P", "P", "P", "P", "P", "P", "P", "P", "P", "P", "P", "P", "P", "P", "P", "P", "P", "P", "P", "P", "Co", "Co", "Co", "Co", "Co", "Co", "Co", "Co", "Co", "Co", "Co", "Co", "Co", "Co", "Co", "Co", "Co", "Co", "Co", "Co", "Co", "Co", "Co", "Co", "Co", "Co", "Co", "Co", "Co", "Co", "Co", "Co", "Co", "Co", "Co", "Co", "Co", "Co", "Co", "Co", "Co", "Co", "Co", "Co", "Co", "Co", "Co", "Co", "Co", "Co", "Co", "Co", "Co", "Co", "Co", "Co", "Co", "Co", "Co", "Co", "Co", "Co", "Co", "Co", "Co", "Co", "Co", "Co", "Co", "Co", "Co", "Co", "Co", "Co", "Co", "Co", "Co", "Co", "Co", "Co", "Co", "Co", "Co", "Co", "Co"], "positions_A": [[5.275, 0.72, 18.539], [6.932, 2.179, 18.751], [7.156, 3.086, 16.658], [5.597, 4.596, 16.564], [5.418, 5.29, 18.737], [7.016, 6.782, 18.609], [6.809, 7.523, 16.472], [4.966, 9.819, 16.056], [5.159, 9.913, 18.258], [6.846, 11.302, 18.5], [6.789, 12.291, 16.442], [5.227, 13.982, 16.345], [8.613, 0.788, 18.738], [10.261, 2.231, 18.6], [10.517, 3.005, 16.435], [8.796, 4.544, 16.453], [8.684, 5.324, 18.578], [10.354, 6.753, 18.456], [10.47, 6.827, 16.259], [8.491, 8.932, 16.42], [8.51, 9.865, 18.501], [10.105, 11.391, 18.527], [9.932, 12.147, 16.428], [8.466, 13.736, 16.596], [4.606, 1.655, 14.876], [2.261, 0.836, 14.691], [-0.034, 0.026, 14.645], [5.033, 3.983, 14.572], [2.705, 3.192, 14.654], [0.384, 2.378, 14.67], [5.579, 6.283, 15.118], [3.072, 5.627, 14.766], [0.83, 4.763, 14.733], [6.0, 8.69, 14.706], [3.493, 8.402, 15.018], [1.289, 7.208, 14.63], [6.085, 11.21, 14.758], [3.656, 10.791, 14.78], [1.493, 9.803, 14.584], [4.226, 13.034, 14.675], [1.766, 12.174, 14.764], [3.222, 1.889, 12.736], [0.902, 1.079, 12.736], [5.156, 0.27, 12.736], [3.609, 4.317, 12.736], [1.289, 3.507, 12.736], [5.542, 2.698, 12.736], [3.996, 6.745, 12.736], [1.676, 5.936, 12.736], [5.929, 5.126, 12.736], [4.382, 9.173, 12.736], [2.062, 8.364, 12.736], [6.316, 7.554, 12.736], [4.769, 11.601, 12.736], [2.449, 10.792, 12.736], [0.129, 9.982, 12.736], [2.836, 13.22, 12.736], [0.516, 12.411, 12.736], [4.64, 1.619, 10.816], [2.32, 0.809, 10.816], [0.0, 0.0, 10.816], [5.027, 4.047, 10.816], [2.707, 3.238, 10.816], [0.387, 2.428, 10.816], [5.413, 6.475, 10.816], [3.093, 5.666, 10.816], [0.773, 4.856, 10.816], [5.8, 8.903, 10.816], [3.48, 8.094, 10.816], [1.16, 7.284, 10.816], [6.187, 11.331, 10.816], [3.867, 10.522, 10.816], [1.547, 9.713, 10.816], [4.253, 12.95, 10.816], [1.933, 12.141, 10.816], [3.222, 1.889, 8.876], [0.902, 1.079, 8.876], [5.156, 0.27, 8.876], [3.609, 4.317, 8.876], [1.289, 3.507, 8.876], [5.542, 2.698, 8.876], [3.996, 6.745, 8.876], [1.676, 5.936, 8.876], [5.929, 5.126, 8.876], [4.382, 9.173, 8.876], [2.062, 8.364, 8.876], [6.316, 7.554, 8.876], [4.769, 11.601, 8.876], [2.449, 10.792, 8.876], [0.129, 9.982, 8.876], [2.836, 13.22, 8.876], [0.516, 12.411, 8.876], [4.64, 1.619, 7.0], [2.32, 0.809, 7.0], [0.0, 0.0, 7.0], [5.027, 4.047, 7.0], [2.707, 3.238, 7.0], [0.387, 2.428, 7.0], [5.413, 6.475, 7.0], [3.093, 5.666, 7.0], [0.773, 4.856, 7.0], [5.8, 8.903, 7.0], [3.48, 8.094, 7.0], [1.16, 7.284, 7.0], [6.187, 11.331, 7.0], [3.867, 10.522, 7.0], [1.547, 9.713, 7.0], [4.253, 12.95, 7.0], [1.933, 12.141, 7.0]]}, "structure_after_dft": {"cell_A": [[6.573, 0.0, 0.0], [0.0, 13.76, 0.0], [0.0, 0.0, 25.751]], "symbols": ["P", "P", "P", "P", "P", "P", "P", "P", "P", "P", "P", "P", "P", "P", "P", "P", "P", "P", "P", "P", "P", "P", "P", "P", "Co", "Co", "Co", "Co", "Co", "Co", "Co", "Co", "Co", "Co", "Co", "Co", "Co", "Co", "Co", "Co", "Co", "Co", "Co", "Co", "Co", "Co", "Co", "Co", "Co", "Co", "Co", "Co", "Co", "Co", "Co", "Co", "Co", "Co", "Co", "Co", "Co", "Co", "Co", "Co", "Co", "Co", "Co", "Co", "Co", "Co", "Co", "Co", "Co", "Co", "Co", "Co", "Co", "Co", "Co", "Co", "Co", "Co", "Co", "Co", "Co", "Co", "Co", "Co", "Co", "Co", "Co", "Co", "Co", "Co", "Co", "Co", "Co", "Co", "Co", "Co", "Co", "Co", "Co", "Co", "Co", "Co", "Co", "Co", "Co"], "positions_A": [[5.162, 0.659, 18.832], [6.838, 2.099, 18.92], [7.089, 3.02, 16.835], [5.519, 4.532, 16.794], [5.38, 5.241, 18.962], [6.997, 6.711, 18.824], [6.7, 7.574, 16.716], [4.963, 9.734, 16.206], [5.139, 9.834, 18.433], [6.807, 11.243, 18.687], [6.745, 12.259, 16.62], [5.101, 13.826, 16.596], [8.506, 0.674, 18.921], [10.141, 2.142, 18.86], [10.456, 2.979, 16.632], [8.748, 4.5, 16.581], [8.648, 5.253, 18.753], [10.306, 6.701, 18.691], [10.464, 6.788, 16.48], [8.416, 8.905, 16.545], [8.492, 9.819, 18.614], [10.104, 11.315, 18.724], [10.02, 12.168, 16.604], [8.433, 13.665, 16.745], [4.578, 1.585, 15.098], [2.23, 0.802, 14.755], [-0.094, -0.014, 14.686], [5.004, 3.988, 14.623], [2.713, 3.174, 14.67], [0.336, 2.363, 14.71], [5.625, 6.218, 15.347], [3.094, 5.678, 14.842], [0.857, 4.772, 14.71], [5.892, 8.656, 14.669], [3.452, 8.353, 15.216], [1.267, 7.226, 14.691], [6.106, 11.157, 14.881], [3.648, 10.762, 14.905], [1.489, 9.75, 14.63], [4.194, 12.994, 14.604], [1.782, 12.165, 14.713], [3.222, 1.889, 12.759], [0.902, 1.079, 12.759], [5.156, 0.27, 12.759], [3.609, 4.317, 12.759], [1.289, 3.507, 12.759], [5.542, 2.698, 12.759], [3.996, 6.745, 12.759], [1.676, 5.936, 12.759], [5.929, 5.126, 12.759], [4.382, 9.173, 12.759], [2.062, 8.364, 12.759], [6.316, 7.554, 12.759], [4.769, 11.601, 12.759], [2.449, 10.792, 12.759], [0.129, 9.982, 12.759], [2.836, 13.22, 12.759], [0.516, 12.411, 12.759], [4.64, 1.619, 10.79], [2.32, 0.809, 10.79], [0.0, 0.0, 10.79], [5.027, 4.047, 10.79], [2.707, 3.238, 10.79], [0.387, 2.428, 10.79], [5.413, 6.475, 10.79], [3.093, 5.666, 10.79], [0.773, 4.856, 10.79], [5.8, 8.903, 10.79], [3.48, 8.094, 10.79], [1.16, 7.284, 10.79], [6.187, 11.331, 10.79], [3.867, 10.522, 10.79], [1.547, 9.713, 10.79], [4.253, 12.95, 10.79], [1.933, 12.141, 10.79], [3.222, 1.889, 8.745], [0.902, 1.079, 8.745], [5.156, 0.27, 8.745], [3.609, 4.317, 8.745], [1.289, 3.507, 8.745], [5.542, 2.698, 8.745], [3.996, 6.745, 8.745], [1.676, 5.936, 8.745], [5.929, 5.126, 8.745], [4.382, 9.173, 8.745], [2.062, 8.364, 8.745], [6.316, 7.554, 8.745], [4.769, 11.601, 8.745], [2.449, 10.792, 8.745], [0.129, 9.982, 8.745], [2.836, 13.22, 8.745], [0.516, 12.411, 8.745], [4.64, 1.619, 6.827], [2.32, 0.809, 6.827], [0.0, 0.0, 6.827], [5.027, 4.047, 6.827], [2.707, 3.238, 6.827], [0.387, 2.428, 6.827], [5.413, 6.475, 6.827], [3.093, 5.666, 6.827], [0.773, 4.856, 6.827], [5.8, 8.903, 6.827], [3.48, 8.094, 6.827], [1.16, 7.284, 6.827], [6.187, 11.331, 6.827], [3.867, 10.522, 6.827], [1.547, 9.713, 6.827], [4.253, 12.95, 6.827], [1.933, 12.141, 6.827]]}}, {"contact_thickness": "6 planes", "contact_strains": [0.0235, -0.0111], "area_A2": 90.45, "weight": 0.5, "values": {"electron_barrier_eV": 0.614, "hole_barrier_eV": 0.903, "work_function_of_slab_underside_eV": 5.056, "vacuum_level_change_on_adding_sheet_eV": -0.468, "rigid_work_of_separation_J_per_m2": 3.415, "spacing_between_outer_planes_A": 1.829}, "largest_force_eV_per_A": 0.037, "structure_from_learned_potential": {"cell_A": [[6.573, 0.0, 0.0], [0.0, 13.76, 0.0], [0.0, 0.0, 27.68]], "symbols": ["P", "P", "P", "P", "P", "P", "P", "P", "P", "P", "P", "P", "P", "P", "P", "P", "P", "P", "P", "P", "P", "P", "P", "P", "Co", "Co", "Co", "Co", "Co", "Co", "Co", "Co", "Co", "Co", "Co", "Co", "Co", "Co", "Co", "Co", "Co", "Co", "Co", "Co", "Co", "Co", "Co", "Co", "Co", "Co", "Co", "Co", "Co", "Co", "Co", "Co", "Co", "Co", "Co", "Co", "Co", "Co", "Co", "Co", "Co", "Co", "Co", "Co", "Co", "Co", "Co", "Co", "Co", "Co", "Co", "Co", "Co", "Co", "Co", "Co", "Co", "Co", "Co", "Co", "Co", "Co", "Co", "Co", "Co", "Co", "Co", "Co", "Co", "Co", "Co", "Co", "Co", "Co", "Co", "Co", "Co", "Co", "Co", "Co", "Co", "Co", "Co", "Co", "Co", "Co", "Co", "Co", "Co", "Co", "Co", "Co", "Co", "Co", "Co", "Co", "Co", "Co", "Co", "Co", "Co", "Co"], "positions_A": [[5.031, 2.862, 20.666], [6.629, 4.354, 20.537], [6.423, 5.094, 18.399], [4.579, 7.392, 17.986], [4.771, 7.485, 20.187], [6.46, 8.873, 20.429], [6.403, 9.862, 18.372], [4.838, 11.55, 18.276], [4.886, 12.05, 20.471], [6.543, 13.509, 20.68], [6.769, 14.418, 18.587], [5.211, 15.928, 18.493], [8.297, 2.896, 20.506], [9.967, 4.325, 20.385], [10.083, 4.399, 18.188], [8.106, 6.504, 18.349], [8.124, 7.436, 20.43], [9.718, 8.964, 20.458], [9.546, 9.72, 18.359], [8.078, 11.308, 18.525], [8.224, 12.118, 20.667], [9.873, 13.562, 20.53], [10.13, 14.335, 18.366], [8.41, 15.876, 18.382], [4.646, 1.554, 16.502], [2.319, 0.764, 16.585], [-0.002, -0.05, 16.6], [5.192, 3.855, 17.046], [2.686, 3.199, 16.695], [0.443, 2.335, 16.663], [5.614, 6.262, 16.636], [3.106, 5.974, 16.947], [0.903, 4.78, 16.558], [5.698, 8.782, 16.687], [3.268, 8.364, 16.71], [1.106, 7.375, 16.514], [6.152, 11.358, 16.575], [3.839, 10.606, 16.603], [1.38, 9.746, 16.694], [4.22, 12.986, 16.806], [1.874, 12.168, 16.62], [3.222, 1.889, 14.666], [0.902, 1.079, 14.666], [5.156, 0.27, 14.666], [3.609, 4.317, 14.666], [1.289, 3.507, 14.666], [5.542, 2.698, 14.666], [3.996, 6.745, 14.666], [1.676, 5.936, 14.666], [5.929, 5.126, 14.666], [4.382, 9.173, 14.666], [2.062, 8.364, 14.666], [6.316, 7.554, 14.666], [4.769, 11.601, 14.666], [2.449, 10.792, 14.666], [0.129, 9.982, 14.666], [2.836, 13.22, 14.666], [0.516, 12.411, 14.666], [4.64, 1.619, 12.747], [2.32, 0.809, 12.747], [0.0, 0.0, 12.747], [5.027, 4.047, 12.747], [2.707, 3.238, 12.747], [0.387, 2.428, 12.747], [5.413, 6.475, 12.747], [3.093, 5.666, 12.747], [0.773, 4.856, 12.747], [5.8, 8.903, 12.747], [3.48, 8.094, 12.747], [1.16, 7.284, 12.747], [6.187, 11.331, 12.747], [3.867, 10.522, 12.747], [1.547, 9.713, 12.747], [4.253, 12.95, 12.747], [1.933, 12.141, 12.747], [3.222, 1.889, 10.815], [0.902, 1.079, 10.815], [5.156, 0.27, 10.815], [3.609, 4.317, 10.815], [1.289, 3.507, 10.815], [5.542, 2.698, 10.815], [3.996, 6.745, 10.815], [1.676, 5.936, 10.815], [5.929, 5.126, 10.815], [4.382, 9.173, 10.815], [2.062, 8.364, 10.815], [6.316, 7.554, 10.815], [4.769, 11.601, 10.815], [2.449, 10.792, 10.815], [0.129, 9.982, 10.815], [2.836, 13.22, 10.815], [0.516, 12.411, 10.815], [4.64, 1.619, 8.876], [2.32, 0.809, 8.876], [0.0, 0.0, 8.876], [5.027, 4.047, 8.876], [2.707, 3.238, 8.876], [0.387, 2.428, 8.876], [5.413, 6.475, 8.876], [3.093, 5.666, 8.876], [0.773, 4.856, 8.876], [5.8, 8.903, 8.876], [3.48, 8.094, 8.876], [1.16, 7.284, 8.876], [6.187, 11.331, 8.876], [3.867, 10.522, 8.876], [1.547, 9.713, 8.876], [4.253, 12.95, 8.876], [1.933, 12.141, 8.876], [3.222, 1.889, 7.0], [0.902, 1.079, 7.0], [5.156, 0.27, 7.0], [3.609, 4.317, 7.0], [1.289, 3.507, 7.0], [5.542, 2.698, 7.0], [3.996, 6.745, 7.0], [1.676, 5.936, 7.0], [5.929, 5.126, 7.0], [4.382, 9.173, 7.0], [2.062, 8.364, 7.0], [6.316, 7.554, 7.0], [4.769, 11.601, 7.0], [2.449, 10.792, 7.0], [0.129, 9.982, 7.0], [2.836, 13.22, 7.0], [0.516, 12.411, 7.0]]}, "structure_after_dft": {"cell_A": [[6.573, 0.0, 0.0], [0.0, 13.76, 0.0], [0.0, 0.0, 27.68]], "symbols": ["P", "P", "P", "P", "P", "P", "P", "P", "P", "P", "P", "P", "P", "P", "P", "P", "P", "P", "P", "P", "P", "P", "P", "P", "Co", "Co", "Co", "Co", "Co", "Co", "Co", "Co", "Co", "Co", "Co", "Co", "Co", "Co", "Co", "Co", "Co", "Co", "Co", "Co", "Co", "Co", "Co", "Co", "Co", "Co", "Co", "Co", "Co", "Co", "Co", "Co", "Co", "Co", "Co", "Co", "Co", "Co", "Co", "Co", "Co", "Co", "Co", "Co", "Co", "Co", "Co", "Co", "Co", "Co", "Co", "Co", "Co", "Co", "Co", "Co", "Co", "Co", "Co", "Co", "Co", "Co", "Co", "Co", "Co", "Co", "Co", "Co", "Co", "Co", "Co", "Co", "Co", "Co", "Co", "Co", "Co", "Co", "Co", "Co", "Co", "Co", "Co", "Co", "Co", "Co", "Co", "Co", "Co", "Co", "Co", "Co", "Co", "Co", "Co", "Co", "Co", "Co", "Co", "Co", "Co", "Co"], "positions_A": [[4.983, 2.796, 20.942], [6.6, 4.266, 20.814], [6.266, 5.155, 18.722], [4.562, 7.276, 18.236], [4.726, 7.419, 20.457], [6.408, 8.816, 20.701], [6.347, 9.834, 18.632], [4.705, 11.393, 18.572], [4.736, 11.986, 20.808], [6.421, 13.418, 20.897], [6.68, 14.341, 18.823], [5.112, 15.858, 18.771], [8.249, 2.806, 20.746], [9.908, 4.257, 20.685], [10.053, 4.34, 18.478], [7.985, 6.477, 18.536], [8.088, 7.388, 20.611], [9.686, 8.899, 20.704], [9.621, 9.726, 18.567], [8.04, 11.24, 18.725], [8.09, 11.992, 20.903], [9.717, 13.468, 20.836], [10.056, 14.313, 18.604], [8.335, 15.831, 18.568], [4.627, 1.578, 16.599], [2.328, 0.77, 16.631], [-0.045, -0.061, 16.674], [5.215, 3.811, 17.325], [2.704, 3.272, 16.773], [0.469, 2.366, 16.682], [5.434, 6.292, 16.601], [3.032, 5.915, 17.23], [0.827, 4.814, 16.662], [5.735, 8.74, 16.85], [3.307, 8.299, 16.843], [1.11, 7.32, 16.597], [6.106, 11.309, 16.65], [3.814, 10.556, 16.576], [1.43, 9.737, 16.684], [4.188, 12.918, 17.05], [1.849, 12.139, 16.72], [3.222, 1.889, 14.749], [0.902, 1.079, 14.749], [5.156, 0.27, 14.749], [3.609, 4.317, 14.749], [1.289, 3.507, 14.749], [5.542, 2.698, 14.749], [3.996, 6.745, 14.749], [1.676, 5.936, 14.749], [5.929, 5.126, 14.749], [4.382, 9.173, 14.749], [2.062, 8.364, 14.749], [6.316, 7.554, 14.749], [4.769, 11.601, 14.749], [2.449, 10.792, 14.749], [0.129, 9.982, 14.749], [2.836, 13.22, 14.749], [0.516, 12.411, 14.749], [4.64, 1.619, 12.709], [2.32, 0.809, 12.709], [0.0, 0.0, 12.709], [5.027, 4.047, 12.709], [2.707, 3.238, 12.709], [0.387, 2.428, 12.709], [5.413, 6.475, 12.709], [3.093, 5.666, 12.709], [0.773, 4.856, 12.709], [5.8, 8.903, 12.709], [3.48, 8.094, 12.709], [1.16, 7.284, 12.709], [6.187, 11.331, 12.709], [3.867, 10.522, 12.709], [1.547, 9.713, 12.709], [4.253, 12.95, 12.709], [1.933, 12.141, 12.709], [3.222, 1.889, 10.748], [0.902, 1.079, 10.748], [5.156, 0.27, 10.748], [3.609, 4.317, 10.748], [1.289, 3.507, 10.748], [5.542, 2.698, 10.748], [3.996, 6.745, 10.748], [1.676, 5.936, 10.748], [5.929, 5.126, 10.748], [4.382, 9.173, 10.748], [2.062, 8.364, 10.748], [6.316, 7.554, 10.748], [4.769, 11.601, 10.748], [2.449, 10.792, 10.748], [0.129, 9.982, 10.748], [2.836, 13.22, 10.748], [0.516, 12.411, 10.748], [4.64, 1.619, 8.693], [2.32, 0.809, 8.693], [0.0, 0.0, 8.693], [5.027, 4.047, 8.693], [2.707, 3.238, 8.693], [0.387, 2.428, 8.693], [5.413, 6.475, 8.693], [3.093, 5.666, 8.693], [0.773, 4.856, 8.693], [5.8, 8.903, 8.693], [3.48, 8.094, 8.693], [1.16, 7.284, 8.693], [6.187, 11.331, 8.693], [3.867, 10.522, 8.693], [1.547, 9.713, 8.693], [4.253, 12.95, 8.693], [1.933, 12.141, 8.693], [3.222, 1.889, 6.775], [0.902, 1.079, 6.775], [5.156, 0.27, 6.775], [3.609, 4.317, 6.775], [1.289, 3.507, 6.775], [5.542, 2.698, 6.775], [3.996, 6.745, 6.775], [1.676, 5.936, 6.775], [5.929, 5.126, 6.775], [4.382, 9.173, 6.775], [2.062, 8.364, 6.775], [6.316, 7.554, 6.775], [4.769, 11.601, 6.775], [2.449, 10.792, 6.775], [0.129, 9.982, 6.775], [2.836, 13.22, 6.775], [0.516, 12.411, 6.775]]}}], "notes_on_the_results": {"notes": ["in the first cell, the contact's top atoms have rearranged, by up to 0.63 Å over the learned potential's relaxation and DFT's, while the slab's underside was held flat, so the barriers and the step in the vacuum level include any change that this makes in the contact", "in the first cell, the atoms of the sheet's lowest plane lie from 1.40 to 2.03 Å over the contact's top plane, and the barriers are means over places that differ by up to 0.33 eV", "in the second cell, the contact's top atoms have rearranged, by up to 0.63 Å over the learned potential's relaxation and DFT's, while the slab's underside was held flat, so the barriers and the step in the vacuum level include any change that this makes in the contact", "in the second cell, the atoms of the sheet's lowest plane lie from 1.46 to 2.05 Å over the contact's top plane, and the barriers are means over places that differ by up to 0.34 eV", "a bond in the sheet has changed by over 10%, so the barriers only say where the free sheet's edges would lie"]}, "run_times": ["starting structure from the learned potential PET-MAD, 2 runs (109 to 126 atoms): 114 to 142 s each on 16 vCPUs (AMD EPYC).", "r²SCAN+rVV10 relaxation in our DFT code, 2 runs (109 to 126 atoms): 3,661 to 4,384 s each on 60 vCPUs (AMD EPYC).", "r²SCAN+rVV10 single point in our DFT code, 2 runs (109 to 126 atoms): 1,185 to 1,970 s each on 60 vCPUs (AMD EPYC).", "r²SCAN+rVV10 single points on the whole and its two parts in our DFT code, 2 runs (109 to 126 atoms): 1,542 to 1,644 s each on 60 vCPUs (AMD EPYC)."]}